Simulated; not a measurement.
{"formula": "Tm(NO3)3", "space_group": "P2_1/c", "property": "orbital make-up of the electronic states", "method": {"name": "r²SCAN+rVV10, with Löwdin's projections of the states", "program": "our DFT code", "known_error": "In our tests on 61 crystals, our DFT code and VASP agreed within 0.05 eV on a centre and 1 point on a share nine times in ten, but another choice of orbitals often changes a share by 10 to 60% of itself, and typically moves a centre by 0.1 eV, or by 0.3 for an early metal's d and 0.7 for a metal's p."}, "notes": ["Our DFT code projects the states on free atoms' orbitals, made orthogonal by Löwdin's method, and our own script averages over energy, so counts and shares are approximate.", "A shell's centre is the mean energy of the middle 80% of its filled states, over all its element's atoms, and its marks are the means around their 10% and 90% points. Its count includes its share of the bonds, so a formally empty shell has one too.", "What a shell has below the lowest energy that is counted, as in the 2s bands of N, O and F, is left out, so its count can be short.", "Energies are from the valence-band top, and states are counted down to −12 eV. A shell may have gaps between its marks, so its centre is a mean and needn't be a level. Weight in a distant band can pull a mark far out, and the centre too.", "The shares of the highest filled and the lowest empty state are means over any states that are degenerate with them. Those within 0.3 eV can differ, since a flatter band nearby can outweigh that state.", "The rest of the states lies in shells that aren't named, such as most elements' outer s, or in no orbital, as between the atoms. Most metals' empty p shells aren't projected on, so their neighbours' counts and shares take in part of that weight.", "The d shell of Tm is wide enough to take in part of the neighbours' states, so its weight in the filled states can be too high.", "The remaining notes are on the crystal's structure and ground state.", "Tm is calculated as trivalent, with its 4f electrons held in the core, so their moment and levels are left out. Its PAW file is pslibrary's, regenerated with an added f projector that was set by agreement with VASP.", "Tm's empty 4f level may really lie below the conduction band, and narrow the gap.", "The gap in r²SCAN+rVV10 is usually too narrow, unless a real 4f level lies inside it."], "values": {"filled_shells": {"Tm 5d": {"electrons_per_atom": 1.2, "centre_eV": -4.37, "lower_mark_eV": -9.1, "upper_mark_eV": -0.7}, "N 2p": {"electrons_per_atom": 1.8, "centre_eV": -7.58, "lower_mark_eV": -8.1, "upper_mark_eV": -7.0}, "O 2p": {"electrons_per_atom": 4.4, "centre_eV": -3.04, "lower_mark_eV": -8.2, "upper_mark_eV": -0.5}}, "shares_within_0.3_eV_of_the_valence_band_top_percent": {"O 2p": 97, "Tm 5d": 2, "the rest": 1}, "shares_within_0.3_eV_of_the_conduction_band_bottom_percent": {"O 2p": 51, "N 2p": 40, "Tm 5d": 6, "the rest": 3}, "shares_of_the_highest_filled_state_percent": {"O 2p": 98, "Tm 5d": 1, "the rest": 1}, "shares_of_the_lowest_empty_state_percent": {"O 2p": 48, "N 2p": 40, "Tm 5d": 9, "the rest": 4}}, "structure": {"cell": {"a": 10.823, "b": 6.004, "c": 9.417, "beta": 92.86}, "sites": [["Tm", "4e", 0.2362, 0.1784, 0.211], ["N", "4e", 0.0093, 0.1121, 0.6731], ["N", "4e", 0.2875, 0.73, 0.1965], ["N", "4e", 0.3842, 0.2158, 0.9705], ["O", "4e", 0.0496, 0.2591, 0.0813], ["O", "4e", 0.0804, 0.0687, 0.7796], ["O", "4e", 0.096, 0.5331, 0.8413], ["O", "4e", 0.22, 0.6768, 0.6014], ["O", "4e", 0.2649, 0.2339, 0.9547], ["O", "4e", 0.3132, 0.5291, 0.1893], ["O", "4e", 0.33, 0.6538, 0.7975], ["O", "4e", 0.4252, 0.1526, 0.0892], ["O", "4e", 0.4463, 0.2375, 0.3703]], "relaxed_in": "r²SCAN+rVV10", "starting_structure": "a calculated one from the Materials Project"}, "ground_state": {"method": "r²SCAN+rVV10", "program": "our DFT code", "energy_above_hull_meV_per_atom": 0, "magnetic_order_without_4f_moments": "none"}, "run_times": {"this_property": ["Our DFT code, r²SCAN+rVV10 single point with density of states (52 atoms, 36 k-points, 270-point k-mesh for the density of states): 87 s on 16 vCPUs (AMD EPYC)."]}}